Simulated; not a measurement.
{"formula": "Nd(NO3)3·6H2O", "space_group": "P-1", "property": "Bader charges", "method": {"name": "r²SCAN+rVV10, with Bader's analysis of the density", "program": "our DFT code", "known_error": "In our tests on ten compounds of lanthanides with 4f in the core, our DFT code's charge on the lanthanide was 0.03 to 0.08 e higher than VASP's, and no other element's differed by more."}, "notes": ["Sites are numbered by element in the order of the structure's list, and are given only where an element's atoms differ by 0.05 e or more.", "A Bader charge is not an oxidation state: in a salt it's usually smaller, and in an alloy it also counts how the atoms share the space.", "Our own script averages the atoms' charges, and gives any maximum of the density on a bond between two like atoms of a non-metal or metalloid to those atoms.", "The remaining notes are on the crystal's structure and ground state.", "Nd is calculated as trivalent, with its 4f electrons held in the core, so their moment and levels are left out. Its PAW file is pslibrary's, regenerated with an added f projector that was set by agreement with VASP.", "The gap in r²SCAN+rVV10 is usually too narrow, but the 4f levels that are left out, above all Pr's and Tb's, can really lie inside a wide gap, and make the real one narrower still."], "caution": "The crystal's structure or ground state is in some doubt; see the notes after the results.", "values": {"mean_charges_e": {"N": 0.89, "H": 0.64, "Nd": 2.35, "O": -0.85}, "charges_of_unlike_sites_e": {"O1": -0.53, "O2": -0.5, "O3": -0.61, "O4": -0.65, "O5": -0.59, "O6": -0.59, "O7": -0.57, "O8": -0.58, "O9": -1.27, "O10": -1.27, "O11": -0.54, "O12": -1.29, "O13": -1.23, "O14": -1.23, "O15": -1.24}, "mean_basin_volumes_Å3": {"N": 5.7, "H": 1.8, "Nd": 15.5, "O": 16.0}}, "structure": {"cell": {"a": 6.555, "b": 8.952, "c": 11.543, "alpha": 69.17, "beta": 88.24, "gamma": 70.55}, "sites": [["N", "2i", 0.0653, 0.1635, 0.0059], ["N", "2i", 0.0734, 0.1667, 0.6747], ["N", "2i", 0.1804, 0.2688, 0.3151], ["H", "2i", 0.2016, 0.5341, 0.9909], ["H", "2i", 0.2196, 0.5303, 0.4843], ["H", "2i", 0.2411, 0.841, 0.4376], ["H", "2i", 0.2747, 0.8329, 0.8815], ["H", "2i", 0.3017, 0.749, 0.2124], ["H", "2i", 0.3667, 0.8937, 0.1131], ["H", "2i", 0.382, 0.6791, 0.633], ["H", "2i", 0.395, 0.6628, 0.7746], ["H", "2i", 0.3945, 0.3594, 0.0269], ["H", "2i", 0.4212, 0.8966, 0.473], ["H", "2i", 0.4131, 0.3564, 0.5444], ["H", "2i", 0.4571, 0.8707, 0.7993], ["Nd", "2i", 0.1956, 0.4034, 0.7742], ["O", "2i", -0.004, 0.9272, 0.9024], ["O", "2i", 0.0309, 0.0739, 0.6302], ["O", "2i", 0.0641, 0.6933, 0.065], ["O", "2i", 0.0733, 0.6966, 0.324], ["O", "2i", 0.0896, 0.3398, 0.3894], ["O", "2i", 0.1018, 0.3401, 0.2022], ["O", "2i", 0.2604, 0.1336, 0.7216], ["O", "2i", 0.2577, 0.1161, 0.9791], ["O", "2i", 0.2842, 0.4479, 0.9587], ["O", "2i", 0.2992, 0.4472, 0.5629], ["O", "2i", 0.3402, 0.1372, 0.3501], ["O", "2i", 0.3878, 0.6018, 0.7196], ["O", "2i", 0.3848, 0.7967, 0.4837], ["O", "2i", 0.4189, 0.7792, 0.8599], ["O", "2i", 0.4237, 0.7781, 0.174]], "relaxed_in": "r²SCAN+rVV10", "starting_structure": "a calculated one from the Materials Project"}, "ground_state": {"method": "r²SCAN+rVV10", "program": "our DFT code", "energy_above_hull_meV_per_atom": 0, "magnetic_order_without_4f_moments": "none"}, "notes_on_the_results": {"notes": ["The remaining notes are on the crystal's structure and ground state.", "Learned potentials relaxed some other structures of this formula and put them higher, and DFT didn't calculate them, so one may still be lower."]}, "run_times": {"this_property": ["Our DFT code, r²SCAN+rVV10 single point with Bader charges (62 atoms, 72 k-points): 43 s on 16 vCPUs (Intel Xeon)."]}}